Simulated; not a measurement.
{"formula": "SrCa2P2", "space_group": "P-3m1", "property": "spin–orbit splittings at the band edges", "method": {"name": "r²SCAN with spin–orbit coupling", "program": "dft", "known_error": "In our tests on 11 semiconductors with no atom heavier than tellurium, r²SCAN's split-off energies were typically 5% under the measured ones (in Carrier and Wei, arXiv:cond-mat/0403409), while its gaps are usually too narrow, and its spin splittings have had only one test against measurement (Sakano et al., arXiv:1205.3005)."}, "notes": ["The bands, and so the gap, were made self-consistent with spin–orbit coupling, with no atom moved.", "The crystal has an inversion, which with time reversal keeps every level twofold, so no band's spins are split.", "The remaining notes are on the crystal's structure and ground state.", "The gap in r²SCAN+rVV10 is typically 20 to 30% too narrow, by our tests."], "structure": {"cell": {"a": 4.689, "c": 7.435}, "sites": [["Sr", "1a", 0, 0, 0], ["Ca", "2d", "1/3", "2/3", 0.3532], ["P", "2d", "1/3", "2/3", 0.7555]], "relaxed_in": "r²SCAN+rVV10", "starting_structure": "a calculated one from the Alexandria database"}, "values": {"r²SCAN_gap_without_the_coupling_eV": 1.97, "r²SCAN_gap_with_the_coupling_eV": 1.97, "valence_top_at": "Γ", "conduction_bottom_at": "M", "valence_spin_splitting_meV": 0, "valence_spin_splitting_coefficient_α_eV_Å": 0, "conduction_spin_splitting_meV": 0, "conduction_spin_splitting_coefficient_α_eV_Å": 0}, "ground_state": {"method": "r²SCAN+rVV10", "program": "dft", "energy_above_hull_meV_per_atom": 0, "magnetic_order": "none"}, "notes_on_the_results": {"notes": ["Without the coupling, neither edge is a threefold level that lies clear of the other bands, so no split-off energy is given."]}, "run_times": {"this_property": ["r²SCAN single point, 2 runs (5 atoms): 5 s (75 k-points) and 7 s (320 k-points) on 4 vCPUs (AMD EPYC).", "r²SCAN single point with band energies, 2 runs (5 atoms, 75 k-points): 5 s (bands at 21 k-points) and 9 s (bands at 68 k-points) on 4 vCPUs (AMD EPYC).", "r²SCAN+SOC single point with band energies (5 atoms, 75 k-points, with a search for the band edges over many further k-points): 5 s on 16 vCPUs (AMD EPYC).", "Together these used 3.1 vCPU-minutes."]}}